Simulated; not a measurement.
{"formula": "Mo2Ni3Si", "space_group": "P6_3/mmc", "property": "altermagnetism and spin splitting", "method": {"name": "r²SCAN", "program": "dft", "known_error": "Its classing of a given order agreed with a second analysis for all 137 antiferromagnets in our tests, so it is as sure as the calculated order and structure."}, "caution": "The crystal's structure or ground state is in some doubt; see the notes after the results.", "structure": {"cell": {"a": 4.725, "c": 7.468}, "sites": [["Mo", "4f", "1/3", "2/3", 0.0661], ["Ni", "6h", 0.8304, 0.6608, 0.25], ["Si", "2a", 0, 0, 0]], "relaxed_in": "r²SCAN", "starting_structure": "a calculated one from the Materials Project"}, "values": {"is_altermagnet": false, "largest_spin_moment_within_a_sphere_μB": 0.43}, "ground_state": {"method": "r²SCAN", "program": "dft", "energy_above_hull_meV_per_atom": 7, "magnetic_order": "antiferromagnetic", "kind_of_order_is_decided_in_this_method": false}, "notes_on_the_results": {"notes": ["In the calculated order, spins are parallel out to 2.40 Å, and opposed in half of the Ni–Ni pairs at 3.98 Å and in none at 4.09 Å. The real crystal's pattern can be another.", "It isn't an altermagnet, since a translation takes one spin's atoms to the other's, which makes the two spins' bands the same at every k-point. None of the orders that were searched is one.", "The remaining notes are on the crystal's structure and ground state.", "The crystal lies 7 meV per atom above another structure of this formula, one from our own calculations in space group R-3m.", "The magnetic order is undecided, since the lowest states are too close to rank with confidence. DFT often gives a metal weak moments that the real one lacks, so this one's may not be real."]}}